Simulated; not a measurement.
{"formula": "Co5Al4Si", "space_group": "P4/mmm", "property": "optical response and colour of a metal", "method": {"name": "r²SCAN", "program": "dft", "known_error": "In our tests on 21 metals, its reflectance near 633 nm missed the measured one by 4 percentage points in the median, but by 19 to 28 in copper, TiN and AuAl₂, and in an earlier test by 38 in VN."}, "notes": ["The spectrum is that of independent particles, without local fields or spin–orbit coupling. The free electrons' damping isn't calculated, but taken as 0.1 eV. The transitions between bands are smeared by 0.1 eV, and their lifetimes, which would smooth peaks and dips, are left out.", "A reflectance is a flat surface's at normal incidence, and the colour is that of its mirror reflection in daylight. They and ε are means over polarisations. The film is free-standing and has that mean ε, and the sunlight is AM1.5G. The sphere is far smaller than the wavelength, and a value for a range is a mean over photon energy.", "These are the figures of the magnetic order that is given, and can change much with that order. The plasma energy and colour can be far off if the moments are false.", "The lowest plasmon is taken as the first energy at which ε₁ rises through zero with an ε₂ under 2, or under 5 if that zero is sharp. The strongest peak of energy loss can lie far higher. Over 8 eV ε₁ often grazes zero, so the plasmon can be many eV wide, and another zero could have counted. Its energy hasn't been tested against measurement.", "The remaining notes are on the crystal's structure and ground state.", "r²SCAN puts the magnetic metals Cr, Fe and Co too low in energy beside many of their compounds, so one that has been made can seem unstable, most of all where that element is among its competing phases.", "r²SCAN can give a metal moments that are too large, or that the real one lacks, and can choose the wrong order."], "caution": "The crystal's structure or ground state is in some doubt; see the notes after the results.", "structure": {"cell": {"a": 2.806, "c": 14.143}, "sites": [["Co", "1a", 0, 0, 0], ["Co", "2g", 0, 0, 0.202], ["Co", "2g", 0, 0, 0.4081], ["Al", "2h", 0.5, 0.5, 0.1015], ["Al", "2h", 0.5, 0.5, 0.3022], ["Si", "1d", 0.5, 0.5, 0.5]], "relaxed_in": "r²SCAN", "starting_structure": "a calculated one from the Alexandria database"}, "values": {"unscreened_plasma_energy_of_free_electrons_eV": 4.27, "least_unscreened_plasma_energy_over_polarisations_eV": 3.88, "polarisation_of_plasmon_and_onset": "across c", "lowest_plasmon_eV": 20.85, "interband_onset_eV": null, "reflectance_percent": {"450 nm": 39, "550 nm": 43, "633 nm": 43, "650 nm": 43}, "permittivity_at_633_nm": {"ε1": 2.8, "ε2": 13}, "interband_ε2": {"0.5 eV": 45, "0.75 eV": 24, "1 eV": 17, "1.25 eV": 15, "1.5 eV": 14, "2 eV": 13, "3 eV": 10, "5 eV": 9.5}, "colour_CIELAB": {"L*": 71, "a*": 0, "b*": 4, "C*": 4}, "sunlight_absorbed_by_an_opaque_piece_percent": 49, "daylight_through_a_10_nm_film_percent": 35, "width_of_hyperbolic_range_eV": 0.0, "absorption_of_a_small_sphere_in_water_um2_per_um3": {"400 to 700 nm": 18, "700 to 1350 nm": 8.9}, "mean_interband_ε2_from_800_to_2500_nm": 21}, "ground_state": {"method": "r²SCAN", "program": "dft", "energy_above_hull_meV_per_atom": 15, "magnetic_order": "ferromagnetic", "kind_of_order_is_decided_in_this_method": false}, "notes_on_the_results": {"notes": ["The DFT code found the electrons' ground state again for the spectrum, with its own PAW datasets, at the structure that an earlier build had relaxed. The spectrum's ε₁ includes, at each photon energy, the part from the empty bands above those that are summed, and from the atoms' cores where their datasets allow that.", "The free electrons' plasma energy is 4.27 eV (4.5 across c and 3.9 along c). The plasmon is given for light polarised across c, where the crystal conducts best. That polarisation's ε₁ first rises through zero at 1.51 eV, but with an ε₂ of 14 that is too damped to count as a plasmon. The lowest zero that is sharp, or has little loss, is the plasmon at 20.85 eV.", "Up to 8 eV, the mean ε₂ of the transitions between bands has local peaks of 12 at 5.6 eV and 13 at 6.8 eV. For light polarised across c, the ε₂ of the transitions between bands is already over 1 at 0.3 eV, the lowest energy that is looked at, so no onset is given. A clear window, in which it stays under 1 just above the plasmon, is looked for only where the plasmon lies under 5 eV.", "Between 0.5 and 5 eV, a small sphere of it in water absorbs with its most prominent peak at 3.65 eV, where its cross-section for each volume is 32 μm² per μm³ and ε is 1.9 + 7.0i for the polarisation that absorbs most. The sphere's plasmon needs ε₁ near −3.5 and a small ε₂.", "From 1.51 eV to 1.63 eV, ε₁ is negative for one polarisation and positive for another, and that is the widest of several such stretches. But to count as hyperbolic it has to be larger in size than ε₂ in both, and no such range is 0.05 eV wide. Within that stretch it comes nearest at 1.59 eV, where ε is 0.67 + 14i across c and −0.69 + 13i along c.", "The remaining notes are on the crystal's structure and ground state.", "The magnetic order is undecided, since the lowest states are too close to rank with confidence."]}, "run_times": {"this_property": ["r²SCAN single point with independent-particle optics (10 atoms, 1,024 k-points, 65 empty bands, k·p interpolation between 512 of the k-points, spin-polarised): 2.7 min on 16 vCPUs (Intel Xeon)."]}}